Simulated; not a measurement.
{"formula": "Hf3Zr3MnBi2", "space_group": "P-62m", "property": "magnetic moments under pressure", "method": {"name": "r²SCAN, from cells of slightly less and more volume with the shape and atoms relaxed, at 0 K", "program": "dft", "known_error": "In our tests of r²SCAN on three strongly magnetic metals, the net moment's fall with pressure was within 12% of the measured one in two of them, but three times too small in YFe₂, and in 29 crystals whose d ln m/d ln V was 1 or more, another meta-GGA found no magnetic order in half, and typically differed by a factor of two in the rest."}, "notes": ["The values leave out spin–orbit coupling.", "The remaining notes are on the crystal's structure and ground state.", "r²SCAN can give a metal moments that are too large, or that the real one lacks, and can choose the wrong order."], "values": {"log_moment_slope_with_log_volume": 1.48, "hydrostatic_bulk_modulus_GPa": 102}, "structure": {"cell": {"a": 7.791, "c": 3.806}, "sites": [["Hf", "3f", 0.2348, 0, 0], ["Zr", "3g", 0.6083, 0, 0.5], ["Mn", "1b", 0, 0, 0.5], ["Bi", "2c", "1/3", "2/3", 0]], "relaxed_in": "r²SCAN", "starting_structure": "a calculated one from the Open Quantum Materials Database"}, "ground_state": {"method": "r²SCAN", "program": "dft", "energy_above_hull_meV_per_atom": 0, "magnetic_order": "antiferromagnetic"}, "notes_on_the_results": {"notes": ["With 2% less and more volume (steps of 0.02 in ln V), and the shape and atoms relaxed, in the same magnetic order, the pressure changes by +2.14 and −1.94 GPa, which is a bulk modulus of 102 GPa. Each 1% of volume changes a by 0.23% and c by 0.54%.", "The integral of the spin density's size, which is 0.48 μB per atom, changes by −3.03% when squeezed and by +2.91% when stretched, so d ln m/d ln V is 1.48."]}, "run_times": {"this_property": ["r²SCAN relaxation in a fixed cell, 8 runs (18 atoms, 240 k-points, spin-polarised): from 81 s (3 steps) to 5.1 min (4 steps) on 16 vCPUs, summing to 26 min."]}}